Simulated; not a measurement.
{"formula": "PbWO4", "space_group": "I4_1/a", "property": "the gap in a hybrid whose exact exchange follows the crystal's screening at every distance", "method": {"name": "a range-separated dielectric-dependent hybrid, starting from the crystal as relaxed in r²SCAN", "program": "dft", "run_in": "DD-RSH-CAM with spin–orbit coupling", "in_general": "DD-RSH-CAM (Chen et al., 2018, Phys. Rev. Materials 2, 073803) has full exact exchange at short range, and at long range a share 1/ε∞, by r²SCAN. Elements beyond Ni bring spin–orbit coupling, except beside some lanthanides. Zero-point motion is omitted. On 37 semiconductors without O or Cu, at measured cells, its mean error was 0.16 eV, and plain HSE06's 0.22. Many oxides' gaps are 0.5 to 1 eV too wide. The DFT code gives the permittivity, the screening and the levels. Our own scripts fit the range, and find the band edges, taking levels between the k-mesh's points from a like hybrid of shorter range.", "caveats": ["Where a band edge is made of d levels whose shell isn't full, DD-RSH-CAM's gap can be far too wide: by 1 to 3 eV in the monoxides from MnO to NiO (Liu et al., 2020, J. Phys.: Condens. Matter 32, 015502). In our tests it is 0.7 eV too wide in TiO₂, whose shell is empty, and in LiCoO₂, whose cobalt has no moment, it is 6.5 eV where HSE06 gives 4.2."]}, "notes": ["The DFT code calculated the crystal as relaxed in r²SCAN, with no atom moved, and made its orbitals self-consistent in the dielectric-dependent hybrid DD-RSH-CAM. Here its share of exact exchange falls from 100% at short range to 21.9% at long range, and the rest is PBE's. The share is half way down when two electrons are 0.36 Å apart.", "Where a band edge is made of d levels whose shell isn't full, DD-RSH-CAM's gap can be far too wide: by 1 to 3 eV in the monoxides from MnO to NiO (Liu et al., 2020, J. Phys.: Condens. Matter 32, 015502). In our tests it is 0.7 eV too wide in TiO₂, whose shell is empty, and in LiCoO₂, whose cobalt has no moment, it is 6.5 eV where HSE06 gives 4.2."], "values": {"band_gap_by_DD-RSH-CAM_in_eV": 5.06, "excess_of_the_least_direct_gap_over_the_band_gap_by_DD-RSH-CAM_in_eV": 0.13, "electronic_permittivity_by_r²SCAN": 4.57, "inverse_range_of_the_screening_in_Å⁻¹": 1.33}, "structure": {"origin_choice": 2, "cell": {"a": 5.482, "c": 12.029}, "sites": [["Pb", "4a", 0, 0.25, 0.125], ["W", "4b", 0, 0.25, 0.625], ["O", "16f", 0.1412, 0.0182, 0.7073]], "relaxed_in": "r²SCAN", "starting_structure": "a measured one from the Crystallography Open Database"}, "notes_on_the_results": {"notes": ["The share at long range is the inverse of the electronic permittivity, which by perturbation theory in r²SCAN is 4.57, the mean of the principal values 4.39, 4.66 and 4.66.", "The inverse range, μ = 1.33 Å⁻¹, is fitted to the screening, as calculated at 752 wavevectors in the random-phase approximation on r²SCAN's bands.", "Band gap in DD-RSH-CAM, with spin–orbit coupling: 5.06 eV, indirect, from a point near k = (0.34, 0.4, 0) to a point near k = (0.46, 0, 0). The least direct gap is 5.19 eV, at a point near k = (0.46, 0, 0). Without the coupling the band gap is 5.29 eV. Here k is in the reciprocal axes of the conventional cell."]}, "run_times": {"this_calculation": ["r²SCAN DFPT permittivity and Born charges with their ground state (12 atoms, 75 k-points, 144-point k-mesh for the field's response in a reduced basis): 1.9 min on 16 vCPUs (Intel Xeon).", "RPA@r²SCAN dielectric matrix at one q-point with its ground state (12 atoms, 4 k-points, 754 empty bands, 150 eV screening cutoff): 26 s on 16 vCPUs (Intel Xeon).", "DD-RSH-CAM single point (12 atoms, 32 k-points): 30 s on 16 vCPUs (Intel Xeon).", "DD-RSH-CAM's screened stand-in single point with band energies (12 atoms, 32 k-points, bands at 5 k-points): 30 s on 16 vCPUs (AMD EPYC).", "DD-RSH-CAM+SOC single point (12 atoms, 32 k-points): 4.5 min on 16 vCPUs (Intel Xeon).", "DD-RSH-CAM's screened stand-in+SOC single point with band energies (12 atoms, 32 k-points, bands at 3 k-points): 2.1 min on 16 vCPUs (Intel Xeon).", "Together these used 2.6 vCPU-hours."]}}